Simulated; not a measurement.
{"formula": "ScZr5Ru4", "space_group": "P4/mmm", "property": "orbital make-up of the electronic states", "method": {"name": "r²SCAN, with Löwdin's projections of the states", "program": "our DFT code", "known_error": "In our tests on 61 crystals, our DFT code and VASP agreed within 0.05 eV on a centre and 1 point on a share nine times in ten, but another choice of orbitals often changes a share by 10 to 60% of itself, and typically moves a centre by 0.1 eV, or by 0.3 for an early metal's d and 0.7 for a metal's p."}, "notes": ["Our DFT code projects the states on free atoms' orbitals, made orthogonal by Löwdin's method, and our own script averages over energy, so counts and shares are approximate.", "A shell's centre is the mean energy of the middle 80% of its filled states, over all its element's atoms, and its marks are the means around their 10% and 90% points. Its count includes its share of the bonds, so a formally empty shell has one too.", "Energies are from the Fermi level, and states are counted down to −12 eV, or −17 for Sc 3d and Zr 4d. A shell may have gaps between its marks, so its centre is a mean and needn't be a level. Weight in a distant band can pull a mark far out, and the centre too.", "Densities of states are of both spins, and are converged to about 5%, except beside narrow peaks and in dips. Those at the Fermi level are averaged over about 0.1 eV, so beside a steep edge they take in its tail.", "The rest of the states lies in shells that aren't named, such as most elements' outer s, or in no orbital, as between the atoms. Most metals' empty p shells aren't projected on, so their neighbours' counts and shares take in part of that weight.", "The d shell of Sc is wide enough to take in part of the neighbours' states, so its weight in the filled states and at the Fermi level can be too high.", "The remaining notes are on the crystal's structure and ground state.", "r²SCAN can give a metal moments that are too large, or that the real one lacks, and can choose the wrong order."], "caution": "The crystal's structure or ground state is in some doubt; see the notes after the results.", "values": {"filled_shells": {"Sc 3d": {"electrons_per_atom": 1.8, "centre_eV": -1.24, "lower_mark_eV": -2.8, "upper_mark_eV": -0.4}, "Zr 4d": {"electrons_per_atom": 2.9, "centre_eV": -2.61, "lower_mark_eV": -4.3, "upper_mark_eV": -0.7}, "Ru 4d": {"electrons_per_atom": 7.4, "centre_eV": -2.8, "lower_mark_eV": -4.2, "upper_mark_eV": -1.5}}, "states_at_the_fermi_level_per_eV_per_atom": 0.45, "mean_states_per_eV_per_atom_in_ranges_from_the_fermi_level": {"−1.5 to 0 eV": 0.61, "−0.3 to 0 eV": 0.36, "0 to 0.3 eV": 0.58, "0 to 1.5 eV": 1.07}, "shares_at_the_fermi_level_percent": {"Zr 4d": 46, "Ru 4d": 19, "Sc 3d": 19, "the rest": 16}, "states_at_the_fermi_level_per_eV_per_atom_of_its_element": {"Sc 3d": 0.84, "Zr 4d": 0.42, "Ru 4d": 0.21}}, "structure": {"cell": {"a": 3.261, "c": 17.533}, "sites": [["Sc", "1a", 0, 0, 0], ["Zr", "1d", 0.5, 0.5, 0.5], ["Zr", "2h", 0.5, 0.5, 0.1284], ["Zr", "2h", 0.5, 0.5, 0.3138], ["Ru", "2g", 0, 0, 0.2206], ["Ru", "2g", 0, 0, 0.4068]], "relaxed_in": "r²SCAN", "starting_structure": "a calculated one from the Alexandria database"}, "ground_state": {"method": "r²SCAN", "program": "our DFT code", "energy_above_hull_meV_per_atom": 54, "magnetic_order": "ferromagnetic", "kind_of_order_is_decided_in_this_method": false}, "notes_on_the_results": {"notes": ["Within 1.5 eV of the Fermi level the density of states, per eV and atom and averaged over about 0.1 eV, is highest (1.53) at the upper end of that range. Within 1.5 eV of the Fermi level it is lowest (0.30) at −0.30 eV.", "The remaining notes are on the crystal's structure and ground state.", "The magnetic order is undecided, since the lowest states are too close to rank with confidence."]}, "run_times": {"this_property": ["Our DFT code, r²SCAN single point with density of states, 2 runs (10 atoms, 363 k-points, 1,600-point k-mesh for the density of states, spin-polarised): 61 to 76 s each on 16 vCPUs (Intel Xeon)."]}}